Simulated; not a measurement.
{"material": "amorphous Ti₀.₈Ta₀.₂O₂.₁ on Si", "family": "amorphous insulators on silicon, germanium and other cubic channels", "design": {"channel": "Si", "host": "Ti", "guest": "Ta", "share": 0.2, "nitrogen": 0}, "what": "one periodic stack of amorphous Ti₀.₈Ta₀.₂O₂.₁ and Si(001), with two interfaces", "formula": "Ta8Ti32O100Si88", "method": "A stack is periodic, with two abrupt interfaces on Si(001), and has no native oxide, interlayer, hydrogen or fixed charge. The insulator has just enough extra anions to take the electrons of the faces' cut bonds. The insulator was melted and quenched between the faces by the learned potential PET-MAD, with every mass set to 25 u, under restraints that keep the channel whole, its back bonds free of anions, the anions apart and the film unpolarised. Then r²SCAN relaxed it for up to about eight steps at one k-point, with the channel's inner planes held, and lined up the two sides by the potentials at their atoms. The insulator's edges are medians over 6 cells of the glass alone, which PET-MAD quenched and r²SCAN relaxed. They are from PBE0 with 1/ε∞ of exact exchange, in one snapshot of PET-MAD's zero-point and 300 K vibrations. The channel's edges are HSE06's at r²SCAN's lattice, with the valence edge raised as spin–orbit coupling raises r²SCAN's. The code is our DFT code, but for the channel's lattice and spin–orbit shift and the glass's ε∞, which are VASP's.", "check_against_measurements": {"summary": "This method failed its check, against internal photoemission from one group on 12 channels and photoemission from seven groups on silicon. Between channels, a change in the insulator's conduction edge over the channel's valence edge was 0.68 eV off (root mean square), where 0.5 was allowed and predicting no change gives 0.70. A change of insulator was 0.69 eV off for electrons, against 0.64, and 0.87 for holes, against 0.92. Without silica, both were about twice as far off as predicting no change. Against internal photoemission, the conduction edges of insulators other than silica lay 0.5 eV too low on silicon, on average, and 0.5 eV too high on germanium. Barriers for holes were 0.7 eV too high on average, and Al₂O₃'s and HfO₂'s on silicon 0.9 to 2.3 eV too high. Nine of the alloy channels weren't compared, SiGe among them. The channel's gap, which the barrier for electrons subtracts, is unchecked, as are the density, the permittivity and the bonds.", "properties": {}}, "caveats": ["The potential feels no long-range field, and it sets where the ions near the interface end up, and so the interface's dipole. Melting eight pairs again in r²SCAN moved their mean barriers by up to 0.7 eV, and the standard errors leave that out.", "A stack has a gap if r²SCAN gives it over 0.3 eV at its one k-point. The others are averaged in, and the mean is unsound if they are the majority.", "By our own rule, a cell is partly crystallised if its cations' strongest Bragg peak is over half a perfect crystal's. Glassy ones have 0.15 to 0.4 of it, and some lie between.", "The hybrid's gaps of these glasses can miss those of real films by about 2 eV either way. Silica's is 9.9 eV against a measured 8.9 (Afanas'ev and Stesmans, 2000)."], "against_photoemission": "This very pair wasn't compared. In the check's TiO₂ on Si, the barrier for holes is 1.13 eV above one group's measured value. This design may miss by another amount.", "this_stack": {"electron_barrier_ev": 0.167, "hole_barrier_ev": 3.582, "r2scan_gap_at_one_k_point_ev": 0.081}, "mean_of_all_stacks": {"electron_barrier_ev": 0.343, "hole_barrier_ev": 3.406, "percent_with_a_gap": 50.0}, "partly_crystallised": false, "strongest_bragg_peak_of_the_cations": 0.154, "mean_atom_of_the_channel_faces": {"bonds_to_insulator_anions": 2.0, "bonds_to_insulator_cations": 0.0, "bonds_along_the_face": 0.0, "share_with_under_four_bonds": 0.0}, "largest_force_left_ev_angstrom": 0.057, "quench_ps": 13.8, "structure_from_learned_potential": {"lattice_angstrom": [[10.88, 0.0, 0.0], [0.0, 10.88, 0.0], [0.0, 0.0, 32.186]], "sites_fractional": [["Si", 0.9647, 0.9683, 0.4219], ["Si", 0.2643, 0.2714, 0.4248], ["Si", 0.0026, 0.5277, 0.4267], ["Si", 0.2249, 0.7166, 0.4245], ["Si", 0.5267, 0.0186, 0.4217], ["Si", 0.7166, 0.2368, 0.4219], ["Si", 0.4809, 0.4649, 0.4225], ["Si", 0.7706, 0.7532, 0.4231], ["Si", 0.1153, 0.3774, 0.3847], ["Si", 0.3714, 0.1232, 0.3827], ["Si", 0.1212, 0.8679, 0.3826], ["Si", 0.3725, 0.6162, 0.3826], ["Si", 0.6152, 0.3674, 0.3757], ["Si", 0.8669, 0.1239, 0.3825], ["Si", 0.6277, 0.8685, 0.3815], ["Si", 0.8771, 0.6253, 0.3771], ["Si", 0.9973, 0.2484, 0.3405], ["Si", 0.2468, 0.9968, 0.3402], ["Si", 0.0011, 0.7504, 0.3367], ["Si", 0.245, 0.4957, 0.3394], ["Si", 0.4915, 0.2423, 0.3362], ["Si", 0.7479, 0.9976, 0.3383], ["Si", 0.4966, 0.7464, 0.34], ["Si", 0.7474, 0.4974, 0.3379], ["Si", 0.125, 0.125, 0.2958], ["Si", 0.375, 0.375, 0.2958], ["Si", 0.125, 0.625, 0.2958], ["Si", 0.375, 0.875, 0.2958], ["Si", 0.625, 0.125, 0.2958], ["Si", 0.875, 0.375, 0.2958], ["Si", 0.625, 0.625, 0.2958], ["Si", 0.875, 0.875, 0.2958], ["Si", 0.0, 0.0, 0.2535], ["Si", 0.25, 0.25, 0.2535], ["Si", 0.0, 0.5, 0.2535], ["Si", 0.25, 0.75, 0.2535], ["Si", 0.5, 0.0, 0.2535], ["Si", 0.75, 0.25, 0.2535], ["Si", 0.5, 0.5, 0.2535], ["Si", 0.75, 0.75, 0.2535], ["Si", 0.125, 0.375, 0.2113], ["Si", 0.375, 0.125, 0.2113], ["Si", 0.125, 0.875, 0.2113], ["Si", 0.375, 0.625, 0.2113], ["Si", 0.625, 0.375, 0.2113], ["Si", 0.875, 0.125, 0.2113], ["Si", 0.625, 0.875, 0.2113], ["Si", 0.875, 0.625, 0.2113], ["Si", 0.0, 0.25, 0.169], ["Si", 0.25, 0.0, 0.169], ["Si", 0.0, 0.75, 0.169], ["Si", 0.25, 0.5, 0.169], ["Si", 0.5, 0.25, 0.169], ["Si", 0.75, 0.0, 0.169], ["Si", 0.5, 0.75, 0.169], ["Si", 0.75, 0.5, 0.169], ["Si", 0.125, 0.125, 0.1268], ["Si", 0.375, 0.375, 0.1268], ["Si", 0.125, 0.625, 0.1268], ["Si", 0.375, 0.875, 0.1268], ["Si", 0.625, 0.125, 0.1268], ["Si", 0.875, 0.375, 0.1268], ["Si", 0.625, 0.625, 0.1268], ["Si", 0.875, 0.875, 0.1268], ["Si", 0.9969, 0.0045, 0.0827], ["Si", 0.2477, 0.2529, 0.0826], ["Si", 1.0, 0.5007, 0.0848], ["Si", 0.2488, 0.7541, 0.0852], ["Si", 0.4934, 0.0055, 0.0847], ["Si", 0.7548, 0.2465, 0.0846], ["Si", 0.4979, 0.5018, 0.0846], ["Si", 0.7468, 0.7541, 0.0846], ["Si", 0.121, 0.3772, 0.0398], ["Si", 0.374, 0.1317, 0.0396], ["Si", 0.1293, 0.8841, 0.0426], ["Si", 0.3742, 0.6304, 0.0431], ["Si", 0.6291, 0.3766, 0.0459], ["Si", 0.8749, 0.1262, 0.0371], ["Si", 0.6176, 0.8786, 0.0439], ["Si", 0.878, 0.6333, 0.0444], ["Si", 0.9752, 0.2812, 0.9943], ["Si", 0.2692, 0.986, 0.9973], ["Si", 0.0213, 0.7411, 0.0031], ["Si", 0.223, 0.5342, 0.0029], ["Si", 0.5267, 0.2407, 0.0018], ["Si", 0.7149, 0.0199, 0.0005], ["Si", 0.4764, 0.7751, 0.0004], ["Si", 0.7693, 0.4886, 0.0061], ["O", 0.3716, 0.8782, 0.9915], ["O", 0.5627, 0.5662, 0.7761], ["Ta", 0.9524, 0.6573, 0.8603], ["Ti", 0.7076, 0.5111, 0.911], ["O", 0.5504, 0.2796, 0.8437], ["Ti", 0.4531, 0.1927, 0.8065], ["Ti", 0.0049, 0.0324, 0.5923], ["O", 0.3353, 0.5835, 0.6274], ["O", 0.4461, 0.9014, 0.7372], ["O", 0.4018, 0.5141, 0.5466], ["O", 0.749, 0.3263, 0.4601], ["Ti", 0.7184, 0.2347, 0.7325], ["O", 0.2358, 0.6073, 0.8051], ["Ta", 0.7182, 0.102, 0.6445], ["O", 0.2051, 0.5473, 0.7099], ["Ti", 0.2355, 0.143, 0.6408], ["Ta", 0.2694, 0.7741, 0.8326], ["Ti", 0.3739, 0.8779, 0.4992], ["O", 0.7106, 0.1079, 0.8719], ["O", 0.5509, 0.2503, 0.7593], ["O", 0.6514, 0.6299, 0.8665], ["O", 0.985, 0.8703, 0.5779], ["O", 0.2706, 0.9451, 0.8577], ["O", 0.2999, 0.4379, 0.8692], ["O", 0.872, 0.5554, 0.8998], ["O", 0.1437, 0.6218, 0.5625], ["O", 0.6826, 0.4001, 0.7265], ["O", 0.2062, 0.2176, 0.4678], ["Ti", 0.5245, 0.4179, 0.7467], ["O", 0.6838, 0.649, 0.6422], ["Ti", 0.5117, 0.708, 0.8992], ["Ti", 0.1574, 0.8479, 0.6631], ["Ti", 0.023, 0.2231, 0.7617], ["O", 0.1173, 0.6204, 0.4397], ["O", 0.6234, 0.1255, 0.4368], ["O", 0.8264, 0.1851, 0.6871], ["O", 0.0162, 0.2524, 0.9468], ["O", 0.1136, 0.0058, 0.6358], ["Ti", 0.0324, 0.8893, 0.7588], ["Ti", 0.9891, 0.1845, 0.8947], ["O", 0.0874, 0.2364, 0.6279], ["O", 0.8639, 0.6154, 0.6977], ["O", 0.6012, 0.2103, 0.6775], ["O", 0.6693, 0.7747, 0.7925], ["O", 0.3564, 0.7182, 0.881], ["O", 0.9291, 0.0402, 0.9116], ["O", 0.5163, 0.5164, 0.9104], ["Ti", 0.3066, 0.6253, 0.5729], ["O", 0.8995, 0.885, 0.7963], ["O", 0.0511, 0.725, 0.6539], ["O", 0.2854, 0.771, 0.6866], ["O", 0.7115, 0.3473, 0.9089], ["O", 0.1193, 0.6347, 0.9888], ["Ti", 0.6057, 0.7775, 0.6655], ["O", 0.9093, 0.6163, 0.5988], ["O", 0.14, 0.9385, 0.7131], ["O", 0.2959, 0.7686, 0.4653], ["O", 0.2942, 0.2529, 0.9215], ["Ta", 0.0302, 0.5759, 0.7179], ["Ti", 0.7121, 0.2722, 0.8591], ["O", 0.1221, 0.1243, 0.8701], ["O", 0.9132, 0.4994, 0.4652], ["O", 0.3706, 0.3855, 0.7855], ["O", 0.8604, 0.2648, 0.7704], ["O", 0.0563, 0.2455, 0.7082], ["O", 0.3118, 0.1058, 0.7715], ["O", 0.2477, 0.9799, 0.5073], ["Ti", 0.9685, 0.2964, 0.6613], ["O", 0.7481, 0.4307, 0.8238], ["O", 0.6005, 0.1345, 0.6018], ["O", 0.2259, 0.0285, 0.9515], ["O", 0.7083, 0.5518, 0.9654], ["O", 0.9021, 0.2767, 0.8545], ["Ti", 0.4984, 0.3271, 0.6515], ["Ti", 0.6896, 0.6104, 0.8123], ["O", 0.3816, 0.7669, 0.5477], ["O", 0.3702, 0.255, 0.6259], ["O", 0.6896, 0.9413, 0.655], ["Ti", 0.872, 0.8946, 0.9265], ["O", 0.2839, 0.4931, 0.9585], ["O", 0.9834, 0.469, 0.7588], ["O", 0.0403, 0.4943, 0.8427], ["O", 0.227, 0.8109, 0.6068], ["O", 0.8129, 0.3774, 0.6382], ["O", 0.8595, 0.0995, 0.6098], ["Ta", 0.2343, 0.4419, 0.8163], ["O", 0.0043, 0.4635, 0.6665], ["O", 0.3193, 0.0516, 0.5994], ["O", 0.8651, 0.6221, 0.8109], ["O", 0.4531, 0.0665, 0.9068], ["O", 0.7421, 0.9401, 0.9588], ["O", 0.5612, 0.4084, 0.6075], ["O", 0.4805, 0.2637, 0.5383], ["Ti", 0.2904, 0.0973, 0.9027], ["O", 0.7305, 0.6664, 0.4612], ["O", 0.6669, 0.8092, 0.719], ["Ti", 0.9174, 0.4158, 0.8124], ["O", 0.0636, 0.1164, 0.5481], ["O", 0.8637, 0.795, 0.8815], ["Ti", 0.1329, 0.0943, 0.4973], ["O", 0.0597, 0.0708, 0.7831], ["Ta", 0.3818, 0.4047, 0.9225], ["O", 0.4171, 0.7598, 0.8007], ["O", 0.6883, 0.4743, 0.5311], ["Ti", 0.2076, 0.0603, 0.8186], ["O", 0.5635, 0.4944, 0.4625], ["Ta", 0.8316, 0.546, 0.645], ["Ti", 0.5382, 0.419, 0.5509], ["O", 0.482, 0.8351, 0.6303], ["Ti", 0.3022, 0.9806, 0.7338], ["O", 0.3706, 0.3712, 0.4373], ["Ti", 0.5699, 0.0138, 0.8709], ["O", 0.1141, 0.3144, 0.7987], ["O", 0.318, 0.1783, 0.8424], ["O", 0.5175, 0.0431, 0.8183], ["O", 0.5195, 0.7282, 0.9552], ["O", 0.9021, 0.9173, 0.7202], ["Ti", 0.5208, 0.7568, 0.756], ["O", 0.4853, 0.3228, 0.9624], ["O", 0.9688, 0.8087, 0.962], ["O", 0.4923, 0.6751, 0.7028], ["O", 0.3039, 0.0855, 0.6867], ["O", 0.4658, 0.9812, 0.5479], ["O", 0.0472, 0.7238, 0.7476], ["Ti", 0.7356, 0.4939, 0.4774], ["Ta", 0.7708, 0.907, 0.757], ["Ti", 0.4604, 0.1335, 0.5724], ["O", 0.4435, 0.4314, 0.695], ["O", 0.2074, 0.8927, 0.7866], ["O", 0.58, 0.8519, 0.8827], ["Ti", 0.3766, 0.8855, 0.5918], ["O", 0.0193, 0.0279, 0.4644], ["O", 0.4775, 0.9487, 0.4629], ["O", 0.6224, 0.1322, 0.9876], ["O", 0.8658, 0.864, 0.4373], ["O", 0.1055, 0.7379, 0.8568], ["Ti", 0.3384, 0.6099, 0.6826], ["O", 0.8691, 0.3864, 0.9907], ["O", 0.7123, 0.0655, 0.7548], ["Ti", 0.0421, 0.719, 0.5942]]}, "structure_after_r2scan": {"lattice_angstrom": [[10.88, 0.0, 0.0], [0.0, 10.88, 0.0], [0.0, 0.0, 32.186]], "sites_fractional": [["Si", 0.9703, 0.9677, 0.4214], ["Si", 0.2703, 0.2714, 0.4234], ["Si", 0.0051, 0.5278, 0.4249], ["Si", 0.2252, 0.7175, 0.423], ["Si", 0.5288, 0.0214, 0.4197], ["Si", 0.7187, 0.2376, 0.4208], ["Si", 0.4843, 0.4658, 0.4207], ["Si", 0.7743, 0.7554, 0.4222], ["Si", 0.1181, 0.3766, 0.3848], ["Si", 0.3735, 0.1238, 0.3815], ["Si", 0.1234, 0.8686, 0.3816], ["Si", 0.3748, 0.6178, 0.3823], ["Si", 0.6179, 0.3677, 0.3747], ["Si", 0.8709, 0.1247, 0.3831], ["Si", 0.6296, 0.8693, 0.3814], ["Si", 0.8782, 0.626, 0.3765], ["Si", 0.999, 0.2489, 0.3403], ["Si", 0.248, 0.9975, 0.3394], ["Si", 0.0019, 0.7509, 0.3362], ["Si", 0.2463, 0.4965, 0.3393], ["Si", 0.4931, 0.2434, 0.3356], ["Si", 0.7501, 0.9989, 0.3385], ["Si", 0.498, 0.7478, 0.3396], ["Si", 0.7487, 0.4985, 0.3373], ["Si", 0.125, 0.125, 0.2958], ["Si", 0.375, 0.375, 0.2958], ["Si", 0.125, 0.625, 0.2958], ["Si", 0.375, 0.875, 0.2958], ["Si", 0.625, 0.125, 0.2958], ["Si", 0.875, 0.375, 0.2958], ["Si", 0.625, 0.625, 0.2958], ["Si", 0.875, 0.875, 0.2958], ["Si", 0.0, 0.0, 0.2535], ["Si", 0.25, 0.25, 0.2535], ["Si", 0.0, 0.5, 0.2535], ["Si", 0.25, 0.75, 0.2535], ["Si", 0.5, 0.0, 0.2535], ["Si", 0.75, 0.25, 0.2535], ["Si", 0.5, 0.5, 0.2535], ["Si", 0.75, 0.75, 0.2535], ["Si", 0.125, 0.375, 0.2113], ["Si", 0.375, 0.125, 0.2113], ["Si", 0.125, 0.875, 0.2113], ["Si", 0.375, 0.625, 0.2113], ["Si", 0.625, 0.375, 0.2113], ["Si", 0.875, 0.125, 0.2113], ["Si", 0.625, 0.875, 0.2113], ["Si", 0.875, 0.625, 0.2113], ["Si", 0.0, 0.25, 0.169], ["Si", 0.25, 0.0, 0.169], ["Si", 0.0, 0.75, 0.169], ["Si", 0.25, 0.5, 0.169], ["Si", 0.5, 0.25, 0.169], ["Si", 0.75, 0.0, 0.169], ["Si", 0.5, 0.75, 0.169], ["Si", 0.75, 0.5, 0.169], ["Si", 0.125, 0.125, 0.1268], ["Si", 0.375, 0.375, 0.1268], ["Si", 0.125, 0.625, 0.1268], ["Si", 0.375, 0.875, 0.1268], ["Si", 0.625, 0.125, 0.1268], ["Si", 0.875, 0.375, 0.1268], ["Si", 0.625, 0.625, 0.1268], ["Si", 0.875, 0.875, 0.1268], ["Si", 0.9987, 0.0029, 0.0828], ["Si", 0.2493, 0.2514, 0.0828], ["Si", 0.0012, 0.4996, 0.0849], ["Si", 0.2501, 0.753, 0.0853], ["Si", 0.4957, 0.0034, 0.0847], ["Si", 0.7557, 0.2459, 0.0846], ["Si", 0.4993, 0.5007, 0.0847], ["Si", 0.7483, 0.7526, 0.0847], ["Si", 0.1237, 0.3762, 0.0398], ["Si", 0.376, 0.1301, 0.0396], ["Si", 0.131, 0.8826, 0.0423], ["Si", 0.376, 0.6292, 0.0431], ["Si", 0.6307, 0.3763, 0.0456], ["Si", 0.8771, 0.1249, 0.0371], ["Si", 0.6207, 0.8771, 0.0433], ["Si", 0.8796, 0.6319, 0.0442], ["Si", 0.9779, 0.2796, 0.9956], ["Si", 0.2732, 0.9834, 0.9978], ["Si", 0.0247, 0.7377, 0.0036], ["Si", 0.2248, 0.5336, 0.0033], ["Si", 0.5307, 0.2372, 0.0026], ["Si", 0.7182, 0.0194, 0.0004], ["Si", 0.4771, 0.7748, 0.0012], ["Si", 0.774, 0.4852, 0.0063], ["O", 0.3742, 0.8763, 0.9883], ["O", 0.5772, 0.5658, 0.7772], ["Ta", 0.9623, 0.6563, 0.8618], ["Ti", 0.718, 0.5069, 0.9114], ["O", 0.5668, 0.2726, 0.8417], ["Ti", 0.4692, 0.1805, 0.8063], ["Ti", 0.0218, 0.0352, 0.5913], ["O", 0.3534, 0.5895, 0.6291], ["O", 0.4646, 0.9, 0.7391], ["O", 0.4131, 0.5133, 0.548], ["O", 0.7508, 0.3283, 0.4589], ["Ti", 0.7303, 0.2352, 0.7334], ["O", 0.245, 0.6057, 0.8056], ["Ta", 0.7342, 0.104, 0.645], ["O", 0.221, 0.55, 0.7096], ["Ti", 0.2575, 0.1463, 0.6412], ["Ta", 0.2799, 0.7704, 0.8331], ["Ti", 0.3805, 0.8733, 0.4975], ["O", 0.7227, 0.1024, 0.874], ["O", 0.5584, 0.2456, 0.7583], ["O", 0.6619, 0.6274, 0.8677], ["O", 0.0033, 0.8736, 0.5765], ["O", 0.282, 0.9425, 0.8574], ["O", 0.3112, 0.4365, 0.8692], ["O", 0.8834, 0.5509, 0.9003], ["O", 0.161, 0.6257, 0.5634], ["O", 0.6973, 0.3979, 0.7302], ["O", 0.2163, 0.2125, 0.4669], ["Ti", 0.5329, 0.4163, 0.7502], ["O", 0.7026, 0.65, 0.6438], ["Ti", 0.5205, 0.7029, 0.9011], ["Ti", 0.1765, 0.8557, 0.6625], ["Ti", 0.0363, 0.2198, 0.7618], ["O", 0.1177, 0.6223, 0.4385], ["O", 0.6242, 0.1274, 0.4361], ["O", 0.8401, 0.1866, 0.6889], ["O", 0.0237, 0.2481, 0.9481], ["O", 0.1365, 0.0089, 0.6327], ["Ti", 0.0447, 0.8885, 0.7592], ["Ti", 0.0022, 0.1808, 0.8963], ["O", 0.1044, 0.2364, 0.6286], ["O", 0.8838, 0.6188, 0.698], ["O", 0.6164, 0.2125, 0.6774], ["O", 0.6829, 0.774, 0.7941], ["O", 0.3662, 0.7156, 0.8814], ["O", 0.9436, 0.0353, 0.9115], ["O", 0.524, 0.5137, 0.9103], ["Ti", 0.3235, 0.6281, 0.5738], ["O", 0.9148, 0.8812, 0.7976], ["O", 0.0707, 0.7324, 0.6528], ["O", 0.3028, 0.779, 0.6882], ["O", 0.7196, 0.342, 0.9094], ["O", 0.122, 0.6328, 0.9874], ["Ti", 0.6227, 0.7783, 0.6669], ["O", 0.9263, 0.6182, 0.5995], ["O", 0.1483, 0.9404, 0.7128], ["O", 0.2942, 0.7701, 0.4647], ["O", 0.2994, 0.2526, 0.9207], ["Ta", 0.0466, 0.5754, 0.7189], ["Ti", 0.7262, 0.2653, 0.8603], ["O", 0.1359, 0.1228, 0.8701], ["O", 0.9154, 0.499, 0.4636], ["O", 0.3811, 0.389, 0.7852], ["O", 0.8762, 0.265, 0.7715], ["O", 0.0715, 0.2479, 0.7087], ["O", 0.3267, 0.0986, 0.7706], ["O", 0.2603, 0.9794, 0.5109], ["Ti", 0.9851, 0.2963, 0.6613], ["O", 0.7619, 0.4279, 0.8252], ["O", 0.6235, 0.135, 0.6001], ["O", 0.2294, 0.0292, 0.9517], ["O", 0.7147, 0.5503, 0.9648], ["O", 0.9135, 0.2708, 0.8557], ["Ti", 0.5125, 0.335, 0.6547], ["Ti", 0.7038, 0.6065, 0.8142], ["O", 0.3964, 0.7658, 0.5473], ["O", 0.3704, 0.2749, 0.6371], ["O", 0.7036, 0.9443, 0.6562], ["Ti", 0.8775, 0.8927, 0.9268], ["O", 0.2886, 0.492, 0.9587], ["O", 0.9998, 0.4694, 0.76], ["O", 0.0543, 0.4896, 0.8434], ["O", 0.2492, 0.8163, 0.6066], ["O", 0.83, 0.3776, 0.6384], ["O", 0.8796, 0.1015, 0.6123], ["Ta", 0.244, 0.4404, 0.8172], ["O", 0.0208, 0.4644, 0.6668], ["O", 0.3559, 0.0643, 0.599], ["O", 0.8787, 0.6206, 0.8119], ["O", 0.4609, 0.0638, 0.9075], ["O", 0.7466, 0.9428, 0.9574], ["O", 0.5727, 0.4069, 0.6089], ["O", 0.4979, 0.263, 0.5367], ["Ti", 0.2969, 0.0958, 0.904], ["O", 0.7354, 0.6686, 0.4606], ["O", 0.6847, 0.8101, 0.7202], ["Ti", 0.9318, 0.4116, 0.8135], ["O", 0.0748, 0.1221, 0.5476], ["O", 0.8714, 0.7931, 0.8812], ["Ti", 0.1444, 0.0915, 0.4969], ["O", 0.0737, 0.0676, 0.7834], ["Ta", 0.3889, 0.4038, 0.924], ["O", 0.4273, 0.7549, 0.8007], ["O", 0.6941, 0.475, 0.5312], ["Ti", 0.2215, 0.0574, 0.8187], ["O", 0.5696, 0.4984, 0.4601], ["Ta", 0.85, 0.5466, 0.6455], ["Ti", 0.5507, 0.4182, 0.5519], ["O", 0.502, 0.833, 0.629], ["Ti", 0.3169, 0.9711, 0.7336], ["O", 0.3753, 0.3716, 0.4365], ["Ti", 0.581, 0.009, 0.8737], ["O", 0.1254, 0.3097, 0.7991], ["O", 0.3318, 0.1752, 0.8412], ["O", 0.5305, 0.0325, 0.82], ["O", 0.5255, 0.724, 0.9565], ["O", 0.9133, 0.918, 0.7217], ["Ti", 0.5377, 0.7549, 0.758], ["O", 0.4904, 0.3196, 0.9626], ["O", 0.971, 0.8048, 0.9619], ["O", 0.5095, 0.6804, 0.703], ["O", 0.3222, 0.0681, 0.6847], ["O", 0.4916, 0.9712, 0.5452], ["O", 0.0628, 0.7232, 0.7482], ["Ti", 0.7393, 0.496, 0.476], ["Ta", 0.7833, 0.907, 0.7594], ["Ti", 0.492, 0.1237, 0.5667], ["O", 0.4632, 0.4417, 0.6981], ["O", 0.2203, 0.8882, 0.7861], ["O", 0.5917, 0.8474, 0.8842], ["Ti", 0.3976, 0.8877, 0.591], ["O", 0.0329, 0.0215, 0.4641], ["O", 0.4758, 0.9515, 0.4608], ["O", 0.6252, 0.1303, 0.9863], ["O", 0.8702, 0.8652, 0.4369], ["O", 0.1165, 0.7355, 0.8573], ["Ti", 0.3552, 0.6161, 0.6837], ["O", 0.8719, 0.3841, 0.9886], ["O", 0.7275, 0.0661, 0.7579], ["Ti", 0.0579, 0.7231, 0.5939]]}, "definitions": "The barrier for holes is the channel's valence edge less the insulator's, and that for electrons is the insulator's conduction edge less the channel's. By our own rule, the glass's valence edge passes over one filled level for every 20 anions, which in oxides usually puts it 0.2 to 0.7 eV under the highest, and with nitrogen can put it further. Its conduction edge passes over up to as many empty levels that are spread over fewer than ten atoms.", "run_times": ["r²SCAN and HSE06 on the channel's crystal in our DFT code (8 atoms): 26 s on 16 vCPUs (Intel Xeon).", "melt, quench and vibrations of the glass with PET-MAD, 6 runs (93 atoms): 1,829 to 2,070 s each on 4 vCPUs (AMD EPYC).", "r²SCAN relaxation of the glass in our DFT code, 6 runs (93 atoms): 192 to 493 s each on 16 vCPUs (AMD EPYC, Intel Xeon).", "levels of the glass in our DFT code, once with HSE06 and twice with dielectric-dependent PBE0, 6 runs (93 atoms): 245 to 669 s each on 16 vCPUs (AMD EPYC, Intel Xeon).", "melt and quench of the insulator on the channel with PET-MAD, 10 runs (228 atoms): 620 to 2,081 s each on 16 vCPUs (AMD EPYC, Intel Xeon).", "r²SCAN relaxation of the stack in our DFT code, 10 runs (228 atoms): 152 to 495 s each on 16 vCPUs (AMD EPYC, Intel Xeon)."]}